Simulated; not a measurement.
{"formula": "LiSrInAs2", "space_group": "C2/m", "property": "refractive index and optical absorption", "method": {"name": "r²SCAN+rVV10 by independent particles, moved to HSE06's gap, without excitons, local fields, phonons or spin–orbit coupling", "program": "dft", "known_error": "In our tests on 54 crystals with direct gaps over 1.2 eV, it missed the refractive index measured below the gap by 3% on average, while Abbe numbers were about a quarter too high, and absorption near the edge was often only half the measured."}, "caution": "Some of these results are doubtful; see the notes after them.", "structure": {"cell": {"a": 13.321, "b": 4.331, "c": 9.073, "beta": 98.43}, "sites": [["Li", "4i", 0.1761, 0, 0.0601], ["Sr", "4i", 0.1653, 0, 0.6813], ["In", "4i", 0.4388, 0, 0.8121], ["As", "4i", 0.1373, 0, 0.3386], ["As", "4i", 0.3685, 0, 0.0841]], "relaxed_in": "r²SCAN+rVV10", "starting_structure": "a calculated one from the Alexandria database"}, "values": {"refractive_index_at_long_wavelengths": 3.09, "electronic_permittivity": 9.55, "refractive_index_at_589_nm": 3.47, "refractive_index_at_589_nm_by_polarisation": {"along b": 3.27, "at 36° from c": 3.46, "at 45° from a": 3.68}, "birefringence_at_long_wavelengths": 0.136, "birefringence_at_589_nm": 0.402, "abbe_number": null, "onset_of_direct_absorption_at_1_per_μm_eV": 1.1, "onset_above_band_gap_eV": 0.35, "onset_of_direct_absorption_at_10_per_μm_eV": 2.18, "direct_absorption_at_589_nm_per_μm": 9.5, "efficiency_of_an_ideal_solar_cell_0.5_μm_thick_by_direct_absorption_percent": 20.4}, "ground_state": {"method": "r²SCAN+rVV10", "program": "dft", "energy_above_hull_meV_per_atom": 81, "magnetic_order": "none"}, "notes_on_the_results": {"notes": ["Every transition is moved up by 0.24 eV, which makes the least direct gap 0.75 eV, as in HSE06. That is also its band gap.", "The transition across r²SCAN+rVV10's least direct gap, at Γ, is allowed: its Kane energy 2|p|²/m is 1.59 eV, as a mean over polarisations.", "Direct absorption that is under 1 per μm, but can still matter in a thick piece, begins at the least direct gap of 0.75 eV.", "Some polarisation reaches 1 per μm at 0.78 eV, and at 1.53 eV all of them do, a spread of 0.75 eV. The first polarisation lies at 11° from a and the last at 24° from c, 86° apart.", "Up to 8 eV, the mean ε₂, smoothed by 0.1 eV, has a peak of 14 at 3.6 eV.", "Light of 589 nm lies above the direct gap, so the index there is the real part of a complex one, which we haven't tested and which can change fast with the wavelength. The mean index rises by 0.1475 from 656 to 486 nm, for an Abbe number of 16.8, which doesn't count, since the crystal absorbs at or near those wavelengths.", "Sunlight (AM1.5G) offers 58.0 mA/cm² above the band gap of 0.75 eV, of which a film 500 nm thick on a mirror, with no reflection at its front, absorbs 48.0. With only the radiative loss of a perfect absorber with that gap, a film's efficiency would be 20.4%.", "The onsets share the error of HSE06's gap. In our tests on 27 semiconductors to which it gave under 1 eV, HSE06 missed the measured gap by 0.2 eV on average.", "The remaining notes are on the crystal's structure and ground state.", "The crystal lies 81 meV per atom above another structure of this formula, one from our own calculations in space group P3m1.", "At its size, the gap in r²SCAN+rVV10 is typically 20 to 40% too narrow, by our tests, and can be under half the real one."]}, "run_times": {"this_property": ["HSE06 single point with band energies (10 atoms, 60 k-points, bands at 4 k-points): 25 s on 16 vCPUs (Intel Xeon).", "r²SCAN+rVV10 single point with independent-particle optics (10 atoms, 120 k-points, 60-point k-mesh for the optics, 114 bands, k·p interpolation between the k-points): 1.7 min on 4 vCPUs (Intel Xeon).", "r²SCAN+rVV10 single point with independent-particle optics (10 atoms, 120 k-points, 1 k-point for the optics, 26 empty bands): 60 s on 4 vCPUs (Intel Xeon).", "Together these used 17 vCPU-minutes."]}}